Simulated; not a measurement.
{"series": "Loss of a proton from Pd(II) with 1 × sulfate, at a net charge of q", "what_changes": "the net charge q, by protons", "about": "These values are gathered from the members' own records, and the series may have further members that aren't given here. A pair of members is compared in the methods that have both. The methods disagree on it if two put it in opposite orders, each by more than any stated margin, and it's otherwise too close to tell if one is within that margin. Signs are counted likewise. A percentage is null where the mean size is within the margin. Agreement between methods doesn't show that they're right.", "quantities": [{"quantity": "pKa, with 12 outer waters", "methods_and_checks": ["Single points in def2-TZVPD and SMD water, with any CCSD(T) in a local approximation (DLPNO) and near its basis limit, on B3LYP-D4's structures and vibrations of the lowest forms that a learned potential proposed, at 25 °C. Any CCSD(T) has ωB97M-V's outer waters. All methods share their arrangements, which scatter by about 6 kJ/mol a solute, so small differences between members may be chance. Against 183 pKa values of complexes and oxoacids that were measured, or follow from measured constants, ωB97M-V's values with 12 outer waters were 1.6 powers of ten off on average (26% of their mean size), with a mean error of −0.3. The other methods' average misses were: PBE0-D3(BJ) 2.2, r²SCAN-D4 2.6, CCSD(T) 2.1 (on 81). Between like-charged cases that differ only in the ion or the ligand, the 1548 changes were off by 55% of their measured mean size, and 90% of the 1221 of a power of ten or more had the right sign. Within one oxidation state, the 563 changes were off by 80% of their measured mean size, and 85% of the 362 of a power of ten or more had the right sign. The check of ωB97M-V, whose marks were 2 powers of ten, 50% and 85%, was missed. "], "members": [{"member": "q = +1", "note": "[Pd(HSO₄)(H₂O)₃]⁺ ⇌ [Pd(SO₄)(H₂O)₃] + H⁺. Its record lists a doubt.", "ωB97M-V": -6.2, "PBE0-D3(BJ)": -6.6, "r²SCAN-D4": -6.7, "CCSD(T)": -6.6}, {"member": "q = 0", "note": "[Pd(SO₄)(H₂O)₃] ⇌ [Pd(SO₄)(OH)(H₂O)₂]⁻ + H⁺.", "ωB97M-V": 7.2, "PBE0-D3(BJ)": 7.4, "r²SCAN-D4": 6.0, "CCSD(T)": 7.4}], "agreement": {"margin": 0.5, "all methods": {"on_each_member's_sign": {"agree": 2, "disagree": 0}, "on_each_pair's_order": {"agree": 1, "disagree": 0}}, "PBE0-D3(BJ) against ωB97M-V": {"on_each_member's_sign": {"agree": 2, "disagree": 0}, "on_each_pair's_order": {"agree": 1, "disagree": 0}, "mean_difference": -0.1, "mean_absolute_difference_as_percent_of_the_mean_size": 4.5, "mean_absolute_difference_in_changes_between_members_as_percent_of_their_mean_size": 4.5}, "r²SCAN-D4 against ωB97M-V": {"on_each_member's_sign": {"agree": 2, "disagree": 0}, "on_each_pair's_order": {"agree": 1, "disagree": 0}, "mean_difference": -0.85, "mean_absolute_difference_as_percent_of_the_mean_size": 12.7, "mean_absolute_difference_in_changes_between_members_as_percent_of_their_mean_size": 5.2}, "CCSD(T) against ωB97M-V": {"on_each_member's_sign": {"agree": 2, "disagree": 0}, "on_each_pair's_order": {"agree": 1, "disagree": 0}, "mean_difference": -0.1, "mean_absolute_difference_as_percent_of_the_mean_size": 4.5, "mean_absolute_difference_in_changes_between_members_as_percent_of_their_mean_size": 4.5}}}, {"quantity": "pKa, with no outer waters", "methods_and_checks": ["Single points in def2-TZVPD and SMD water, with any CCSD(T) in a local approximation (DLPNO) and near its basis limit, on B3LYP-D4's structures and vibrations of the lowest forms that a learned potential proposed, at 25 °C. Each species' form was chosen by ωB97M-V, allowing for outer waters, and so needn't be its lowest without them, or in another method. Against 184 pKa values of complexes and oxoacids that were measured, or follow from measured constants, ωB97M-V's values with no outer waters were 3.7 powers of ten off on average (61% of their mean size), with a mean error of −1.6. The other methods' average misses were: PBE0-D3(BJ) 3.7, r²SCAN-D4 3.6, LC-ωPBE-D3(BJ) 3.8, CCSD(T) 4.3 (on 98). Between like-charged cases that differ only in the ion or the ligand, the 1583 changes were off by 91% of their measured mean size, and 87% of the 1256 of a power of ten or more had the right sign. Within one oxidation state, the 564 changes were off by 118% of their measured mean size, and 85% of the 363 of a power of ten or more had the right sign. The check of ωB97M-V, whose marks were 2 powers of ten, 50% and 85%, was missed. "], "members": [{"member": "q = +1", "note": "[Pd(HSO₄)(H₂O)₃]⁺ ⇌ [Pd(SO₄)(H₂O)₃] + H⁺. Its record lists a doubt.", "ωB97M-V": -7.8, "PBE0-D3(BJ)": -5.8, "r²SCAN-D4": -7.3, "LC-ωPBE-D3(BJ)": -5.5, "CCSD(T)": -6.6}, {"member": "q = 0", "note": "[Pd(SO₄)(H₂O)₃] ⇌ [Pd(SO₄)(OH)(H₂O)₂]⁻ + H⁺.", "ωB97M-V": 2.2, "PBE0-D3(BJ)": 4.6, "r²SCAN-D4": 2.9, "LC-ωPBE-D3(BJ)": 5.1, "CCSD(T)": 4.0}], "agreement": {"margin": 0.5, "all methods": {"on_each_member's_sign": {"agree": 2, "disagree": 0}, "on_each_pair's_order": {"agree": 1, "disagree": 0}}, "PBE0-D3(BJ) against ωB97M-V": {"on_each_member's_sign": {"agree": 2, "disagree": 0}, "on_each_pair's_order": {"agree": 1, "disagree": 0}, "mean_difference": 2.2, "mean_absolute_difference_as_percent_of_the_mean_size": 44.0, "mean_absolute_difference_in_changes_between_members_as_percent_of_their_mean_size": 4.0}, "r²SCAN-D4 against ωB97M-V": {"on_each_member's_sign": {"agree": 2, "disagree": 0}, "on_each_pair's_order": {"agree": 1, "disagree": 0}, "mean_difference": 0.6, "mean_absolute_difference_as_percent_of_the_mean_size": 12.0, "mean_absolute_difference_in_changes_between_members_as_percent_of_their_mean_size": 2.0}, "LC-ωPBE-D3(BJ) against ωB97M-V": {"on_each_member's_sign": {"agree": 2, "disagree": 0}, "on_each_pair's_order": {"agree": 1, "disagree": 0}, "mean_difference": 2.6, "mean_absolute_difference_as_percent_of_the_mean_size": 52.0, "mean_absolute_difference_in_changes_between_members_as_percent_of_their_mean_size": 6.0}, "CCSD(T) against ωB97M-V": {"on_each_member's_sign": {"agree": 2, "disagree": 0}, "on_each_pair's_order": {"agree": 1, "disagree": 0}, "mean_difference": 1.5, "mean_absolute_difference_as_percent_of_the_mean_size": 30.0, "mean_absolute_difference_in_changes_between_members_as_percent_of_their_mean_size": 6.0}}}]}